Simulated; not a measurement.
{"formula": "C3H19NNa2O12P2", "space_group": "P-1", "property": "electric field gradients and quadrupole couplings", "method": {"name": "r²SCAN+rVV10", "program": "dft", "known_error": "In our tests on 74 crystals, 83 quadrupole couplings of various elements lay typically 10% from the measured ones, and within 25% four times in five, though small ones can be far off."}, "notes": ["The gradients are for atoms at rest. Vzz is the tensor's principal value of largest size. A coupling is the size of eQVzz/h, for the isotope's tabulated quadrupole moment Q (Stone, IAEA, INDC(NDS)-0833, 2021). A site's number counts its element's sites in the structure's order.", "Our tests had no ²H, and no ¹⁴N in a molecule. Where water or a CH₃, NH₃ or NH₄ group turns, a measured coupling is an average, and can be far smaller.", "The remaining notes are on the crystal's structure and ground state.", "The gap in r²SCAN+rVV10 is typically 20 to 30% too narrow, by our tests."], "caution": "Some of these results are doubtful; see the notes after them.", "values": {"sites": {"Na1": {"Vzz_1e21_V_per_m2": 1.31, "asymmetry": 0.57, "Vzz_axis": "towards a neighbouring O", "isotope": "23Na", "quadrupole_coupling_size_MHz": 3.28, "highest_NQR_line_MHz": 1.73}, "Na2": {"Vzz_1e21_V_per_m2": 0.87, "asymmetry": 0.61, "Vzz_axis": "at 88° to its shortest bond (to O)", "isotope": "23Na", "quadrupole_coupling_size_MHz": 2.2, "highest_NQR_line_MHz": 1.17}, "C1": {"Vzz_1e21_V_per_m2": 3.47, "asymmetry": 0.22}, "C2": {"Vzz_1e21_V_per_m2": -0.97, "asymmetry": 0.9}, "C3": {"Vzz_1e21_V_per_m2": 3.49, "asymmetry": 0.18}, "P1": {"Vzz_1e21_V_per_m2": 1.11, "asymmetry": 0.87}, "P2": {"Vzz_1e21_V_per_m2": 5.27, "asymmetry": 0.43}, "O1": {"Vzz_1e21_V_per_m2": -11.9, "asymmetry": 0.83, "isotope": "17O", "quadrupole_coupling_size_MHz": 7.36, "highest_NQR_line_MHz": 2.0}, "O2": {"Vzz_1e21_V_per_m2": -12.7, "asymmetry": 0.88, "isotope": "17O", "quadrupole_coupling_size_MHz": 7.84, "highest_NQR_line_MHz": 2.11}, "O3": {"Vzz_1e21_V_per_m2": 7.99, "asymmetry": 0.18, "isotope": "17O", "quadrupole_coupling_size_MHz": 4.94, "highest_NQR_line_MHz": 1.47}, "O4": {"Vzz_1e21_V_per_m2": 7.3, "asymmetry": 0.06, "isotope": "17O", "quadrupole_coupling_size_MHz": 4.52, "highest_NQR_line_MHz": 1.35}, "O5": {"Vzz_1e21_V_per_m2": -12.5, "asymmetry": 0.88, "isotope": "17O", "quadrupole_coupling_size_MHz": 7.71, "highest_NQR_line_MHz": 2.08}, "O6": {"Vzz_1e21_V_per_m2": 7.62, "asymmetry": 0.34, "isotope": "17O", "quadrupole_coupling_size_MHz": 4.72, "highest_NQR_line_MHz": 1.39}, "O7": {"Vzz_1e21_V_per_m2": -12.7, "asymmetry": 0.82, "isotope": "17O", "quadrupole_coupling_size_MHz": 7.85, "highest_NQR_line_MHz": 2.14}, "O8": {"Vzz_1e21_V_per_m2": 16.7, "asymmetry": 0.92, "isotope": "17O", "quadrupole_coupling_size_MHz": 10.3, "highest_NQR_line_MHz": 2.77}, "O9": {"Vzz_1e21_V_per_m2": 7.47, "asymmetry": 0.22, "isotope": "17O", "quadrupole_coupling_size_MHz": 4.63, "highest_NQR_line_MHz": 1.37}, "O10": {"Vzz_1e21_V_per_m2": -12.0, "asymmetry": 0.89, "isotope": "17O", "quadrupole_coupling_size_MHz": 7.44, "highest_NQR_line_MHz": 2.0}, "O11": {"Vzz_1e21_V_per_m2": 7.43, "asymmetry": 0.05, "isotope": "17O", "quadrupole_coupling_size_MHz": 4.6, "highest_NQR_line_MHz": 1.38}, "O12": {"Vzz_1e21_V_per_m2": 11.3, "asymmetry": 0.92, "isotope": "17O", "quadrupole_coupling_size_MHz": 7.02, "highest_NQR_line_MHz": 1.88}, "N": {"Vzz_1e21_V_per_m2": 2.77, "asymmetry": 0.27, "isotope": "14N", "quadrupole_coupling_size_MHz": 1.37, "highest_NQR_line_MHz": 1.12}, "H1": {"Vzz_1e21_V_per_m2": 2.93, "asymmetry": 0.13, "isotope": "2H", "quadrupole_coupling_size_MHz": 0.202, "highest_NQR_line_MHz": 0.158}, "H2": {"Vzz_1e21_V_per_m2": 2.19, "asymmetry": 0.03, "isotope": "2H", "quadrupole_coupling_size_MHz": 0.152, "highest_NQR_line_MHz": 0.115}, "H3": {"Vzz_1e21_V_per_m2": 3.27, "asymmetry": 0.12, "isotope": "2H", "quadrupole_coupling_size_MHz": 0.226, "highest_NQR_line_MHz": 0.176}, "H4": {"Vzz_1e21_V_per_m2": 2.68, "asymmetry": 0.05, "isotope": "2H", "quadrupole_coupling_size_MHz": 0.185, "highest_NQR_line_MHz": 0.141}, "H5": {"Vzz_1e21_V_per_m2": 3.21, "asymmetry": 0.11, "isotope": "2H", "quadrupole_coupling_size_MHz": 0.222, "highest_NQR_line_MHz": 0.172}, "H6": {"Vzz_1e21_V_per_m2": 2.69, "asymmetry": 0.02, "isotope": "2H", "quadrupole_coupling_size_MHz": 0.186, "highest_NQR_line_MHz": 0.14}, "H7": {"Vzz_1e21_V_per_m2": 3.39, "asymmetry": 0.12, "isotope": "2H", "quadrupole_coupling_size_MHz": 0.234, "highest_NQR_line_MHz": 0.183}, "H8": {"Vzz_1e21_V_per_m2": 2.73, "asymmetry": 0.07, "isotope": "2H", "quadrupole_coupling_size_MHz": 0.188, "highest_NQR_line_MHz": 0.144}, "H9": {"Vzz_1e21_V_per_m2": 3.54, "asymmetry": 0.12, "isotope": "2H", "quadrupole_coupling_size_MHz": 0.245, "highest_NQR_line_MHz": 0.191}, "H10": {"Vzz_1e21_V_per_m2": 2.22, "asymmetry": 0.05, "isotope": "2H", "quadrupole_coupling_size_MHz": 0.154, "highest_NQR_line_MHz": 0.117}, "H11": {"Vzz_1e21_V_per_m2": 2.61, "asymmetry": 0.06, "isotope": "2H", "quadrupole_coupling_size_MHz": 0.18, "highest_NQR_line_MHz": 0.138}, "H12": {"Vzz_1e21_V_per_m2": 3.35, "asymmetry": 0.12, "isotope": "2H", "quadrupole_coupling_size_MHz": 0.231, "highest_NQR_line_MHz": 0.181}, "H13": {"Vzz_1e21_V_per_m2": 3.23, "asymmetry": 0.12, "isotope": "2H", "quadrupole_coupling_size_MHz": 0.223, "highest_NQR_line_MHz": 0.174}, "H14": {"Vzz_1e21_V_per_m2": 3.18, "asymmetry": 0.12, "isotope": "2H", "quadrupole_coupling_size_MHz": 0.22, "highest_NQR_line_MHz": 0.171}, "H15": {"Vzz_1e21_V_per_m2": 3.0, "asymmetry": 0.18, "isotope": "2H", "quadrupole_coupling_size_MHz": 0.207, "highest_NQR_line_MHz": 0.165}, "H16": {"Vzz_1e21_V_per_m2": 3.5, "asymmetry": 0.1, "isotope": "2H", "quadrupole_coupling_size_MHz": 0.242, "highest_NQR_line_MHz": 0.187}, "H17": {"Vzz_1e21_V_per_m2": 2.73, "asymmetry": 0.06, "isotope": "2H", "quadrupole_coupling_size_MHz": 0.189, "highest_NQR_line_MHz": 0.144}, "H18": {"Vzz_1e21_V_per_m2": 3.04, "asymmetry": 0.11, "isotope": "2H", "quadrupole_coupling_size_MHz": 0.21, "highest_NQR_line_MHz": 0.163}, "H19": {"Vzz_1e21_V_per_m2": 3.02, "asymmetry": 0.13, "isotope": "2H", "quadrupole_coupling_size_MHz": 0.209, "highest_NQR_line_MHz": 0.163}}}, "structure": {"cell": {"a": 5.867, "b": 10.768, "c": 11.073, "alpha": 113.9, "beta": 93.5, "gamma": 91.96}, "sites": [["Na", "2i", 0.0993, 0.3347, 0.1264], ["Na", "2i", 0.3131, 0.1493, 0.8465], ["C", "2i", 0.2273, 0.7599, 0.5393], ["C", "2i", 0.2357, 0.6436, 0.5842], ["C", "2i", 0.4239, 0.6589, 0.692], ["P", "2i", 0.3986, 0.5067, 0.7324], ["P", "2i", 0.4167, 0.8157, 0.8442], ["O", "2i", 0.0758, 0.9777, 0.1468], ["O", "2i", 0.0824, 0.3268, 0.9041], ["O", "2i", 0.1751, 0.8351, 0.8875], ["O", "2i", 0.2212, 0.535, 0.8335], ["O", "2i", 0.2244, 0.9488, 0.3756], ["O", "2i", 0.3222, 0.3818, 0.6028], ["O", "2i", 0.3426, 0.1368, 0.6279], ["O", "2i", 0.3503, 0.3317, 0.3486], ["O", "2i", 0.3636, 0.5119, 0.2159], ["O", "2i", 0.378, 0.6849, 0.1004], ["O", "2i", 0.3931, 0.1854, 0.0603], ["O", "2i", 0.4758, 0.9343, 0.7956], ["N", "2i", 0.1202, 0.7069, 0.4012], ["H", "2i", -0.0118, 0.0518, 0.1389], ["H", "2i", 0.0464, 0.3343, 0.6042], ["H", "2i", 0.0857, 0.6812, 0.1078], ["H", "2i", 0.0694, 0.6273, 0.617], ["H", "2i", 0.1137, 0.9211, 0.056], ["H", "2i", 0.1141, 0.7861, 0.3714], ["H", "2i", 0.1315, 0.4044, 0.8847], ["H", "2i", 0.1262, 0.8415, 0.6012], ["H", "2i", 0.1657, 0.9575, 0.2952], ["H", "2i", 0.2149, 0.6315, 0.3356], ["H", "2i", 0.2628, 0.5506, 0.4978], ["H", "2i", 0.2781, 0.0744, 0.5391], ["H", "2i", 0.3478, 0.2272, 0.6252], ["H", "2i", 0.3812, 0.9186, 0.3615], ["H", "2i", 0.3576, 0.351, 0.4441], ["H", "2i", 0.358, 0.6359, 0.0037], ["H", "2i", 0.3977, 0.8037, 0.5403], ["H", "2i", 0.3866, 0.6134, 0.1348], ["H", "2i", 0.3562, 0.0447, 0.1918]], "relaxed_in": "r²SCAN+rVV10", "starting_structure": "a measured one from the Crystallography Open Database"}, "ground_state": {"method": "r²SCAN+rVV10", "program": "dft", "energy_above_hull_meV_per_atom": 73, "magnetic_order": "none"}, "notes_on_the_results": {"notes": ["Where the asymmetry is near 1, Vzz's sign and axis say little."]}, "run_times": {"this_property": ["r²SCAN+rVV10 single point with electric field gradients (78 atoms, 72 k-points): 32 s on 16 vCPUs (AMD EPYC)."]}}